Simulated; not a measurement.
{"formula": "LiAmCl4", "space_group": "I4_1/a", "property": "magnetic ground state among collinear orders", "method": {"name": "r²SCAN", "program": "dft", "known_error": "On compounds of Ce, Yb and the actinides in our tests, it told rightly whether a magnet has a net moment or is an antiferromagnet in 29 of 41, and gave moments to 30 of 43 that have no magnetic order."}, "notes": ["The moments are spins alone, and a site's is that within a sphere whose radius is about 0.4 of its atom's shortest bond.", "The values with spin–orbit coupling rest on a further run, with no atom moved and the spins started along c. All the others leave it out.", "Nearly all the compounds of Am from which the hull is built are copies of like elements' compounds, so a missing competing phase is likelier than usual.", "A partly filled 5f shell has several states in r²SCAN, and a calculation can end in one that is up to 0.1 eV per atom above the lowest, with another gap and another ranking of the magnetic orders. In our tests against measurement, r²SCAN bound trivalent americium too weakly, by about 0.8 eV for each Am atom, and tetravalent by 0.4. So it can make americium divalent where it really isn't.", "The moments on americium are the spins alone, without the orbital moment. In trivalent americium, the usual kind, the orbital moment cancels the spin, so americium may really have no moment.", "r²SCAN puts the filled 5f levels of americium too high and the empty ones too low, so the real gap may be much wider than r²SCAN's, as it was by 1.5 to 2 eV in our tests of three dioxides.", "The ground state's two gaps alone don't show whether spin–orbit coupling has inverted the bands.", "With spin–orbit coupling a gap in r²SCAN is usually too narrow, unless the bands are inverted, so it needn't be nearer the real one than the gap without."], "caution": "Some of these results are doubtful; see the notes after them.", "structure": {"origin_choice": 2, "cell": {"a": 6.509, "c": 13.377}, "sites": [["Li", "4a", 0, 0.25, 0.125], ["Am", "4b", 0, 0.25, 0.625], ["Cl", "16f", 0.1738, 0.0243, 0.79]], "relaxed_in": "r²SCAN", "starting_structure": "a guess, made by putting other elements into another crystal's structure, with its cell estimated from like compounds, by learned potentials and a fit to DFT's volumes"}, "values": {"magnetic_order": "ferromagnetic", "kind_of_order_is_decided_in_this_method": false, "net_moment_μB_per_formula_unit": 6.0, "magnetisation_T": 0.49, "site_moments_μB": {"Am": 5.82}, "with_spin_orbit": {"sizes_of_spin_moments_μB": {"Am": 5.65}, "net_spin_moment_μB_per_formula_unit": 5.85}, "without_it_on_the_same_k_points": {"sizes_of_spin_moments_μB": {"Am": 5.82}, "net_spin_moment_μB_per_formula_unit": 6.0}, "list_of_orders": [{"order": "parallel spins", "energy_meV_per_magnetic_atom": 0}, {"order": "spins opposed in 1/4 of the Am–Am pairs at 4.67 Å and half at 6.51 Å", "energy_meV_per_magnetic_atom": 0.6}, {"order": "spins opposed in all of the Am–Am pairs at 4.67 Å and none at 6.51 Å", "energy_meV_per_magnetic_atom": 0.7}, {"order": "spins opposed in half of the Am–Am pairs at 4.67 Å and all at 6.51 Å", "energy_meV_per_magnetic_atom": 0.8}]}, "ground_state": {"method": "r²SCAN", "program": "dft", "energy_above_hull_meV_per_atom": 0}, "notes_on_the_results": {"notes": ["By their coarse meshes of k-points, the list's energies can be several meV off.", "The lowest orders that were compared lie within 1 meV per magnetic atom of each other, so in this method the crystal would order only below about 10 K, if at all, unless other pairs of spins couple more strongly.", "The magnetic order is undecided, since the lowest states are too close to rank with confidence. One of them has opposed spins and no net moment, and the values are for another.", "This is the lowest state found from six collinear starts. The list's distances and energies, per Am, are from rougher runs with fewer k-points, on the structure relaxed from parallel spins. The gap depends on the order: in r²SCAN and on the same k-points, another state, with opposed spins and no net moment, has a gap that is 0.18 eV wider. The list leaves out further states, from +0.8 up."]}}